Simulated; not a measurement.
{"formula": "Li3Fe2(PO4)2F2", "space_group": "P-1", "property": "altermagnetism and spin splitting", "method": {"name": "r²SCAN+U (U = 2.5 eV on Fe)", "program": "dft", "known_error": "Its classing of a given order agreed with a second analysis for all 137 antiferromagnets in our tests, so it is as sure as the calculated order and structure."}, "notes": ["These values belong to the calculated collinear order, which may well not be the real one, and another order would have others.", "The remaining notes are on the crystal's structure and ground state.", "In our tests on oxides, the gap in r²SCAN with a U missed measured ones by 0.5 eV on average, and was about as often too wide as too narrow.", "r²SCAN+U can choose the wrong magnetic order, or give one to a crystal that really has none."], "caution": "The crystal's structure or ground state is in some doubt; see the notes after the results.", "structure": {"cell": {"a": 5.15, "b": 5.325, "c": 7.284, "alpha": 106.83, "beta": 107.73, "gamma": 97.35}, "sites": [["Li", "1a", 0, 0, 0], ["Li", "2i", 0.2515, 0.4123, 0.3476], ["Fe", "1d", 0.5, 0, 0], ["Fe", "1f", 0.5, 0, 0.5], ["P", "2i", 0.1638, 0.364, 0.7408], ["O", "2i", 0.136, 0.759, 0.4251], ["O", "2i", 0.1653, 0.6623, 0.8381], ["O", "2i", 0.2237, 0.2215, 0.8964], ["O", "2i", 0.3772, 0.3401, 0.6263], ["F", "2i", 0.3477, 0.0827, 0.2443]], "relaxed_in": "r²SCAN+U (U = 2.5 eV on Fe)", "starting_structure": "a calculated one from the Materials Project"}, "values": {"is_altermagnet": false, "largest_spin_moment_within_a_sphere_μB": 4.04}, "ground_state": {"method": "r²SCAN+U", "program": "dft", "energy_above_hull_meV_per_atom": 29, "magnetic_order": "antiferromagnetic", "kind_of_order_is_decided_in_this_method": false}, "notes_on_the_results": {"notes": ["In the calculated order, spins are opposed in all of the Fe1–Fe2 pairs at 3.64 Å and in all of the Fe1–Fe1 pairs at 5.15 Å. An element's sites are numbered as they come in the structure. The real crystal's pattern can be another.", "It isn't an altermagnet, since a translation takes one spin's atoms to the other's, which makes the two spins' bands the same at every k-point. None of the orders that were searched is one.", "The remaining notes are on the crystal's structure and ground state.", "The magnetic order is undecided, since the lowest states are too close to rank with confidence.", "The gap depends on the order: in r²SCAN+U and on the same k-points, another state, with a net moment of 1.0 μB per formula unit, has a gap that is 0.07 eV narrower."]}}